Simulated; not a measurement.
{"formula": "Hg2TcO2F4", "space_group": "C2/m", "property": "refractive index and optical absorption", "method": {"name": "r²SCAN+rVV10 by independent particles, moved to HSE06's gap, without excitons, local fields, phonons or spin–orbit coupling", "program": "dft", "known_error": "We have no test on magnets, and in our tests on 54 other crystals with direct gaps over 1.2 eV, it missed the refractive index measured below the gap by 3% on average."}, "notes": ["In a magnet one shift for all transitions is crude, and those within an ion's own shell, which colour many such crystals, are missing. Local fields would lower the index and the absorption most for light polarised perpendicular to its chains. If p, d or f levels of Hg form a band edge, spin–orbit coupling mixes them, which can brighten a weak or forbidden transition, though not one that parity forbids, and can shrink the spread between polarisations.", "Spin–orbit coupling, which is left out, may change the gap and this spectrum.", "The onsets share the error of HSE06's gap. In our one test on a magnet of a 4d or 5d metal HSE06's gap was about 2 eV wider than the measured one, and in 44 magnetic insulators of 3d metals it missed by 0.7 eV on average.", "The remaining notes are on the crystal's structure and ground state.", "Without a U, the gap in r²SCAN+rVV10 of a compound with moments on an open d shell can be several times too narrow.", "r²SCAN+rVV10 can choose the wrong magnetic order, or give one to a crystal that really has none."], "values": {"refractive_index_at_long_wavelengths": 2.28, "electronic_permittivity": 5.21, "refractive_index_at_589_nm": 2.48, "refractive_index_at_589_nm_by_polarisation": {"along b": 2.0, "at 34° from a": 2.17, "at 52° from c": 3.13}, "birefringence_at_long_wavelengths": 0.907, "birefringence_at_589_nm": 1.126, "abbe_number": null, "onset_of_direct_absorption_at_1_per_μm_eV": 2.41, "onset_above_band_gap_eV": 0.11, "onset_of_direct_absorption_at_10_per_μm_eV": 3.28, "direct_absorption_at_589_nm_per_μm": 0, "efficiency_of_an_ideal_solar_cell_0.5_μm_thick_by_direct_absorption_percent": 13.5}, "structure": {"cell": {"a": 8.086, "b": 7.593, "c": 4.617, "beta": 107.86}, "sites": [["Hg", "4i", 0.3809, 0, 0.7466], ["Tc", "2a", 0, 0, 0], ["O", "4i", 0.1922, 0, 0.3091], ["F", "8j", 0.0981, 0.1766, 0.8039]], "relaxed_in": "r²SCAN+rVV10", "starting_structure": "a calculated one from the Alexandria database"}, "ground_state": {"method": "r²SCAN+rVV10", "program": "dft", "energy_above_hull_meV_per_atom": 66, "magnetic_order": "antiferromagnetic"}, "notes_on_the_results": {"notes": ["Every transition is moved up by 0.98 eV, which makes the least direct gap 2.39 eV, as in HSE06. The band gap in HSE06 is 2.30 eV, and without phonons nothing is absorbed between the two.", "The transition across r²SCAN+rVV10's least direct gap is weak: its Kane energy 2|p|²/m is 0.06 eV, as a mean over polarisations. The first transition at that point whose mean Kane energy is 1 eV or more lies 2.00 eV higher.", "Some polarisation reaches 1 per μm at 2.39 eV, and at 2.49 eV all of them do, a spread of 0.10 eV. The first polarisation lies at 20° from c and the last along b, 90° apart.", "Up to 9 eV, the mean ε₂, smoothed by 0.1 eV, has 5 peaks, of which the lowest in energy and the most prominent are 1.4 at 2.6 eV, 10 at 4.6 eV, 9.2 at 5.2 eV and 3.4 at 7.7 eV.", "The mean index rises by 0.2338 from 656 to 486 nm, for an Abbe number of 6.4, which doesn't count, since the crystal absorbs at or near those wavelengths.", "Sunlight (AM1.5G) offers 9.0 mA/cm² above the band gap of 2.30 eV, of which a film 500 nm thick on a mirror, with no reflection at its front, absorbs 7.4 by direct transitions. With only the radiative loss of a perfect absorber with that gap, a film's efficiency would be 13.5%."]}, "run_times": {"this_property": ["HSE06 single point with band energies (18 atoms, 36 k-points, bands at 7 k-points, spin-polarised): 1.8 min on 16 vCPUs (Intel Xeon).", "r²SCAN+rVV10 single point with independent-particle optics (18 atoms, 144 k-points, 162 bands, k·p interpolation between the k-points, spin-polarised): 87 s on 16 vCPUs (Intel Xeon).", "r²SCAN+rVV10 single point with independent-particle optics (18 atoms, 144 k-points, 1 k-point for the optics, 34 empty bands, spin-polarised): 32 s on 16 vCPUs (Intel Xeon).", "Together these used 61 vCPU-minutes."]}}